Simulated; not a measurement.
{"formula": "C26H32CaN2O14P2", "space_group": "P-1", "property": "effective masses", "method": {"name": "r²SCAN+rVV10 without spin–orbit coupling or phonons, as the bare bands' conductivity masses, averaged over each edge's carriers at 300 K", "program": "The DFT code and BoltzTraP2 26.3.1"}, "notes": ["A carrier's mass is the harmonic mean over directions.", "The distance to the next band is the least at one k-point, among the states within 0.1 eV of the edge.", "Values are capped at 50 mₑ. A heavier mass is only rough, and the interpolation's noise can make it far too light.", "Coordinates of k are in the reciprocal axes of the conventional cell.", "The remaining notes are on the crystal's structure and ground state.", "In a crystal of molecules, the gap in r²SCAN+rVV10 was typically 35 to 45% narrower than by G₀W₀ in our tests."], "caution": "Some of these results are doubtful; see the notes after them.", "values": {"electron_mass_mₑ": 2.2, "electron_masses_by_direction_mₑ": {"at 3° from a": 0.89, "at 5° from the normal to the ac plane": 3.9, "normal to the ab plane": "over 50"}, "electron_density_of_states_mass_mₑ": 2.2, "effective_density_of_conduction_states_at_300_K_per_cm3": 8.3e+19, "conduction_bottom_at": "zone-boundary point k = (0.5, 0.5, 0.5)", "distance_to_the_next_conduction_band_eV": 1.28, "hole_mass_mₑ": 6.9, "hole_masses_by_direction_mₑ": {"along a": 2.4, "at 15° from [01−1]": "over 50", "at 28° from b": "over 50"}, "hole_density_of_states_mass_mₑ": 7.9, "effective_density_of_valence_states_at_300_K_per_cm3": 5.6e+20, "valence_top_at": "zone-boundary point k = (0.5, 0.5, 0.5)", "distance_to_the_next_valence_band_eV": 0.0}, "structure": {"cell": {"a": 4.907, "b": 6.527, "c": 22.357, "alpha": 85.75, "beta": 83.42, "gamma": 84.72}, "sites": [["Ca", "1a", 0, 0, 0], ["C", "2i", -0.0014, 0.997, 0.2945], ["C", "2i", 0.0789, 0.282, 0.7644], ["C", "2i", 0.0532, 0.7918, 0.2803], ["C", "2i", 0.0928, 0.5285, 0.5213], ["C", "2i", 0.1681, 0.3929, 0.5692], ["C", "2i", 0.1938, 0.8743, 0.7351], ["C", "2i", 0.158, 0.0755, 0.3393], ["C", "2i", 0.2026, 0.7205, 0.5153], ["C", "2i", 0.2711, 0.1538, 0.7935], ["C", "2i", 0.3328, 0.9492, 0.7787], ["C", "2i", 0.3508, 0.4494, 0.6065], ["C", "2i", 0.381, 0.7653, 0.5553], ["C", "2i", 0.4536, 0.1862, 0.1907], ["P", "2i", 0.4395, 0.7109, 0.8843], ["O", "2i", 0.2152, 0.553, 0.8794], ["O", "2i", 0.1999, 0.3066, 0.9883], ["O", "2i", 0.1812, 0.2755, 0.3329], ["O", "2i", 0.2559, 0.8594, 0.0792], ["O", "2i", 0.2637, 0.9609, 0.3778], ["O", "2i", 0.3231, 0.8813, 0.9241], ["O", "2i", 0.3145, 0.4227, 0.0944], ["N", "2i", 0.4579, 0.6315, 0.5997], ["H", "2i", 0.0333, 0.44, 0.7766], ["H", "2i", 0.0129, 0.5956, 0.8852], ["H", "2i", 0.086, 0.2441, 0.5784], ["H", "2i", 0.2134, 0.4006, 0.9525], ["H", "2i", 0.158, 0.8336, 0.4791], ["H", "2i", 0.2597, 0.3725, 0.0221], ["H", "2i", 0.2371, 0.7158, 0.7231], ["H", "2i", 0.2007, 0.6926, 0.3038], ["H", "2i", 0.2928, 0.7104, 0.0859], ["H", "2i", 0.3753, 0.2135, 0.8279], ["H", "2i", 0.2788, 0.0988, 0.1853], ["H", "2i", 0.3222, 0.3126, 0.3619], ["H", "2i", 0.4168, 0.343, 0.6426], ["H", "2i", 0.4311, 0.92, 0.0781], ["H", "2i", 0.3745, 0.3161, 0.2177], ["H", "2i", 0.4707, 0.9121, 0.5523]], "relaxed_in": "r²SCAN+rVV10", "starting_structure": "a measured one from the Crystallography Open Database"}, "ground_state": {"method": "r²SCAN+rVV10", "program": "dft", "energy_above_hull_meV_per_atom": 151, "magnetic_order": "none"}, "notes_on_the_results": {"notes": ["Electrons, whose edge lies at the zone-boundary point k = (0.5, 0.5, 0.5): 0.89 mₑ at 3° from a, 3.86 at 5° from the normal to the ac plane and over 100000 normal to the ab plane, with a harmonic mean of 2.17. Their density-of-states mass, with all bands and valleys, is 2.21 mₑ. At the edge's own wavevector, the next band lies 1.43 eV higher. Among the states within 0.1 eV of the edge, that vertical distance falls to about 1.28 eV.", "Holes, whose edge lies at the zone-boundary point k = (0.5, 0.5, 0.5): 2.40 mₑ along a, 72 at 15° from [01−1] and 170 at 28° from b, with a harmonic mean of 6.87. Their density-of-states mass, with all bands and valleys, is 7.90 mₑ. At the edge's own wavevector, the next band lies 0.02 eV lower. Among the states within 0.1 eV of the edge, that vertical distance falls to zero."], "on_the_method": {"known_error": "We have no test on crystals of molecules or on bands as narrow as its holes', whose masses depend strongly on the functional, and whose real carriers often hop as small polarons."}}, "run_times": {"this_property": ["r²SCAN+rVV10 single point with band energies, 5 runs (77 atoms, 18 k-points): from 52 s (bands at 42 k-points) to 2.5 min (bands at 320 k-points) on 16 vCPUs (Intel Xeon), summing to 8.6 min.", "BoltzTraP2, band interpolation and Boltzmann transport (77 atoms, 5 bands, 302 irreducible k-points): 4 s on 4 vCPUs (AMD EPYC).", "Together these used 2.3 vCPU-hours."]}}